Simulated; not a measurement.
{"formula": "SrAl3Ge", "space_group": "I4mm", "property": "orbital make-up of the electronic states", "method": {"name": "r²SCAN, with Löwdin's projections of the states", "program": "our DFT code", "known_error": "In our tests on 61 crystals, our DFT code and VASP agreed within 0.05 eV on a centre and 1 point on a share nine times in ten, but another choice of orbitals often changes a share by 10 to 60% of itself, and typically moves a centre by 0.1 eV, or by 0.3 for an early metal's d and 0.7 for a metal's p."}, "notes": ["Our DFT code projects the states on free atoms' orbitals, made orthogonal by Löwdin's method, and our own script averages over energy, so counts and shares are approximate.", "A shell's centre is the mean energy of the middle 80% of its filled states, over all its element's atoms, and its marks are the means around their 10% and 90% points. Its count includes its share of the bonds, so a formally empty shell has one too.", "Energies are from the Fermi level, and states are counted down to −17 eV. A shell may have gaps between its marks, so its centre is a mean and needn't be a level. Weight in a distant band can pull a mark far out, and the centre too.", "Densities of states are of both spins, and are converged to about 5%, except beside narrow peaks and in dips. Those at the Fermi level are averaged over about 0.1 eV, so beside a steep edge they take in its tail.", "The rest of the states lies in shells that aren't named, such as most elements' outer s, or in no orbital, as between the atoms. Most metals' empty p shells aren't projected on, so their neighbours' counts and shares take in part of that weight.", "The empty d shell of Sr is projected on for the shares, and not for the counts.", "The d shell of Sr is wide enough to take in part of the neighbours' states, so its weight at the Fermi level can be too high."], "structure": {"cell": {"a": 4.445, "c": 10.988}, "sites": [["Sr", "2a", 0, 0, 0], ["Al", "2a", 0, 0, 0.3757], ["Al", "4b", 0, 0.5, 0.2475], ["Ge", "2a", 0, 0, 0.6139]], "relaxed_in": "r²SCAN", "starting_structure": "a calculated one from the Alexandria database"}, "values": {"filled_shells": {"Al 3p": {"electrons_per_atom": 2.2, "centre_eV": -3.73, "lower_mark_eV": -8.6, "upper_mark_eV": -1.0}, "Ge 4s": {"electrons_per_atom": 1.4, "centre_eV": -9.08, "lower_mark_eV": -10.8, "upper_mark_eV": -2.9}, "Ge 4p": {"electrons_per_atom": 3.2, "centre_eV": -3.57, "lower_mark_eV": -6.5, "upper_mark_eV": -1.3}}, "states_at_the_fermi_level_per_eV_per_atom": 0.49, "mean_states_per_eV_per_atom_in_ranges_from_the_fermi_level": {"−1.5 to 0 eV": 0.27, "−0.3 to 0 eV": 0.42, "0 to 0.3 eV": 0.45, "0 to 1.5 eV": 0.47}, "shares_at_the_fermi_level_percent": {"Al 3p": 35, "Sr 4d": 25, "Ge 4p": 11, "Ge 4s": 9, "the rest": 20}, "states_at_the_fermi_level_per_eV_per_atom_of_its_element": {"Sr 4d": 0.6, "Al 3p": 0.29, "Ge 4s": 0.21, "Ge 4p": 0.27}}, "ground_state": {"method": "r²SCAN", "program": "our DFT code", "energy_above_hull_meV_per_atom": 74, "magnetic_order": "none"}, "notes_on_the_results": {"notes": ["Within 1.5 eV of the Fermi level the density of states, per eV and atom and averaged over about 0.1 eV, is highest (0.84) at +1.40 eV. Within 1.5 eV of the Fermi level it is lowest (0.18) at −0.50 eV."]}, "run_times": {"this_property": ["Our DFT code, r²SCAN single point with density of states, 2 runs (5 atoms, 9×9×9 k-mesh, 16×16×16 k-mesh for the density of states): 35 to 42 s each on 4 vCPUs (AMD EPYC).", "Of these, the runs added for the analysis of the shells (methods run: r²SCAN) used 2.3 vCPU-minutes.", "Of these, the runs added for the analysis of the Fermi level (methods run: r²SCAN) used 2.8 vCPU-minutes.", "A calculation may also rest on runs that weren't added for it."]}}